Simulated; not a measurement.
{"formula": "LaAlNpO6", "space_group": "P-31c", "property": "Bader charges", "method": {"name": "r²SCAN+U (U = 1 eV on Np), with Bader's analysis of the density", "program": "our DFT code", "known_error": "In our tests on over 100 crystals, our DFT code's and VASP's mean charges of an element differed by 0.01 e in the median, and by about 0.3 e at most, in perchlorates, where our DFT code's match a calculation with all the electrons."}, "notes": ["A Bader charge is not an oxidation state: in a salt it's usually smaller, and in an alloy it also counts how the atoms share the space.", "Our own script averages the atoms' charges, and gives any maximum of the density on a bond between two like atoms of a non-metal or metalloid to those atoms.", "The values leave out spin–orbit coupling.", "The remaining notes are on the crystal's structure and ground state.", "The ground state's moments on neptunium are the spins alone, without the orbital moments that spin–orbit coupling brings. The real moments on neptunium, and their order, may be quite different, or they may vanish.", "With spin–orbit coupling a gap in r²SCAN+U is usually too narrow, so it needn't be nearer the real one than the gap without.", "r²SCAN+U can choose the wrong magnetic order, or give one to a crystal that really has none."], "caution": "The crystal's structure or ground state is in some doubt; see the notes after the results.", "structure": {"cell": {"a": 5.255, "c": 10.439}, "sites": [["La", "2b", 0, 0, 0], ["Al", "2c", "1/3", "2/3", 0.25], ["Np", "2d", "2/3", "1/3", 0.25], ["O", "12i", 0.0197, 0.3754, 0.146]], "relaxed_in": "r²SCAN+U (U = 1 eV on Np)", "starting_structure": "a calculated one from the Alexandria database"}, "values": {"mean_charges_e": {"La": 2.29, "Al": 2.59, "Np": 2.82, "O": -1.28}, "mean_basin_volumes_Å3": {"La": 19.3, "Al": 3.2, "Np": 14.0, "O": 14.7}}, "ground_state": {"method": "r²SCAN+U", "program": "our DFT code", "energy_above_hull_meV_per_atom": 46, "magnetic_order": "ferromagnetic", "kind_of_order_is_decided_in_this_method": false}, "notes_on_the_results": {"notes": ["The remaining notes are on the crystal's structure and ground state.", "The magnetic order is undecided, since the lowest states are too close to rank with confidence.", "The gap depends on the order: in r²SCAN+U and on the same k-points, another state, with opposed spins and no net moment, has a gap that is 0.09 eV wider."]}, "run_times": {"this_property": ["Our DFT code, r²SCAN+U single point with Bader charges (18 atoms, 196 k-points, spin-polarised): 23 s on 16 vCPUs (Intel Xeon)."]}}